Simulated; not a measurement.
{"material": "amorphous Si₈₀Ca₂₀ oxynitride with 44% N", "nominal_atomic_percent": {"Ca": 8.08, "N": 26.23, "O": 33.38, "Si": 32.32}, "how_its_cells_were_made": "The learned potential PET-MAD-S 1.6 cooled 6 melts of about 99 atoms (starting temperature 3700 to 4200 K) at 82 to 92 K/ps, with its pressure corrected to DFT's, to 45% of their starting temperature, and then to 300 K in a few ps. VASP, in r²SCAN+rVV10 without spin, then relaxed each glass's atoms and volume at 0 K. Springs kept the hot anions from pairing. So fast a quench leaves more disorder than a real glass has, and the composition may really crystallise or unmix.", "cell": "Number 5 of 6. One cell's values scatter about the glass's.", "atoms_in_the_cell": {"Ca": 8, "N": 26, "O": 33, "Si": 32}, "structure": {"method": "A learned potential's quench, last relaxed in r²SCAN+rVV10 by our DFT code.", "cubic_cell_side_angstrom": 10.857, "positions_angstrom": {"Ca": [[5.84, 9.01, 9.51], [3.78, 3.99, 10.76], [2.23, 3.7, 7.71], [6.26, 6.47, 4.12], [3.33, 10.0, 1.06], [10.63, 7.61, 3.09], [7.95, 1.52, 9.84], [0.27, 2.41, 4.94]], "N": [[6.86, 4.1, 4.13], [6.45, 1.01, 7.85], [1.6, 8.69, 4.02], [9.28, 10.72, 0.08], [10.31, 7.92, 10.43], [9.87, 3.83, 3.48], [6.62, 5.83, 8.38], [6.17, 3.91, 10.37], [4.21, 7.81, 3.21], [8.17, 4.85, 6.38], [0.61, 1.55, 0.99], [2.25, 5.98, 3.53], [5.69, 3.49, 6.77], [1.2, 1.63, 7.46], [6.45, 1.41, 0.86], [8.21, 6.05, 10.71], [1.72, 3.34, 2.67], [9.33, 6.24, 8.1], [6.17, 6.48, 1.84], [8.37, 8.43, 1.45], [3.79, 10.48, 9.62], [4.3, 8.27, 7.98], [4.11, 2.45, 8.89], [8.07, 8.49, 9.41], [3.29, 1.74, 0.62], [2.3, 0.37, 2.77]], "O": [[3.82, 10.01, 4.68], [8.48, 6.0, 2.75], [4.1, 3.94, 4.16], [0.54, 5.61, 1.74], [1.61, 0.4, 5.28], [10.28, 2.11, 9.56], [7.71, 0.05, 2.92], [8.78, 8.82, 4.06], [2.06, 8.3, 9.47], [8.42, 3.89, 9.0], [7.89, 2.16, 5.75], [3.81, 1.28, 6.61], [7.94, 10.36, 6.04], [7.76, 7.64, 6.19], [5.72, 1.7, 3.56], [3.5, 5.95, 1.18], [3.86, 5.46, 7.87], [9.21, 1.06, 7.61], [1.56, 3.63, 9.98], [1.04, 9.93, 0.34], [10.26, 10.17, 2.44], [5.19, 3.64, 1.91], [2.27, 9.98, 7.42], [4.63, 8.26, 0.44], [10.3, 3.75, 0.75], [5.31, 10.23, 2.46], [10.39, 3.5, 7.33], [3.0, 7.11, 5.8], [1.67, 7.71, 1.22], [1.82, 3.93, 5.4], [6.24, 8.88, 4.59], [5.37, 6.23, 6.23], [7.78, 3.61, 1.71]], "Si": [[10.55, 1.92, 7.98], [2.03, 6.24, 1.84], [2.74, 7.48, 4.23], [8.33, 4.32, 3.04], [8.68, 9.67, 2.59], [3.11, 9.28, 8.61], [5.42, 3.3, 3.47], [2.1, 1.72, 1.85], [2.23, 10.27, 4.11], [4.9, 9.3, 3.74], [10.7, 0.04, 0.96], [6.31, 0.71, 2.36], [6.42, 3.1, 0.93], [0.37, 2.8, 10.68], [7.29, 4.94, 9.76], [7.76, 0.91, 6.83], [5.05, 1.95, 7.56], [7.15, 3.61, 5.78], [9.07, 7.1, 9.58], [7.71, 9.0, 5.29], [7.74, 6.75, 1.39], [1.02, 8.38, 10.68], [7.83, 6.37, 7.21], [4.04, 6.99, 7.01], [4.7, 7.15, 1.57], [3.69, 1.24, 9.95], [0.11, 4.04, 2.21], [9.22, 4.54, 7.74], [2.49, 4.29, 3.99], [2.3, 0.6, 6.76], [8.95, 9.11, 10.7], [5.41, 5.04, 7.43]]}}, "density": {"method": "The volume that VASP's r²SCAN+rVV10 gave after the learned potential's quench.", "known_error": "It was 4% from the measured density (root mean square) in 45 oxide glasses and dense films.", "g_per_cm3": 2.74}, "thermal_conductivity": {"method": "Calculated by the harmonic theory of Allen and Feldman, in r²SCAN+rVV10 without spin, by our plane-wave PAW DFT code. That relaxed the cell's atoms again at its volume, to 0.003 eV/Å, and found its force constants by perturbation theory, at 500 eV and Γ. They were interpolated to 4×4×4 wavevectors, with the long-ranged forces of the Born charges. A mode's diffusivity sums its couplings to the others by the heat flux, and we gave that sum's delta function a Gaussian's standard deviation of 1.5 meV, which is four spacings of the lower half of the modes. The modes have Bose–Einstein statistics, and the structure is frozen at every temperature. Anharmonicity, the long free paths of sound waves, any electrons' heat and a film's interfaces are left out.", "known_error": "It usually reads low, and it failed its check on films. For about 55 bulk oxide glasses at room temperature, it gave a median 0.8 of the measured value, and 0.65 to 1.1 for eight in ten. About a quarter of those were measured as diffusivities, which we multiplied by our own heat capacities. For 19 oxide and nitride films the median was 0.8 too, but that range was 0.5 to 1.6, and it predicted the changes between one laboratory's films no better than assuming none. In–Zn and In–Ga–Zn oxides read 0.45 to 0.75, and no oxide of Hf or Zr could be checked. Other temperatures are nearly unchecked, and the cold values can be much lower still, as Si₃N₄'s was at 100 K.", "at_300_k_w_per_m_k": 1.03, "along_x_y_and_z_at_300_k_w_per_m_k": [1.0, 1.16, 0.926], "by_temperature_w_per_m_k": {"100 K": 0.455, "150 K": 0.675, "200 K": 0.832, "250 K": 0.946, "300 K": 1.03, "400 K": 1.15, "500 K": 1.22, "600 K": 1.26}}, "dielectric_response": {"method": "Perturbation theory in r²SCAN+rVV10 by our DFT code, on a shifted 2×2×2 mesh, with the ions' part from the harmonic modes at Γ. One soft mode can dominate that part in a cell.", "known_error": "These weren't themselves checked against measurements. In 356 oxide cells both constants were a median 2% above those of a method in VASP, whose static constant erred by about 25% against measured oxides. That one was 1.6 to 1.8 times too high for five of nine films with much La or Zr, and only 0.4 to 0.6 of the four highest measured constants, those of Nb₂O₅, SrTa₂O₆, LaLuO₃ and a bismuth borate.", "electronic_dielectric_constant": 3.08, "static_dielectric_constant": 7.4, "mean_born_charges_e": {"Ca": 2.36, "N": -2.22, "O": -1.88, "Si": 3.15}}, "run_times": ["r²SCAN+rVV10 relaxation, perturbation theory with a field and Allen–Feldman sums in our DFT code (99 atoms): 425 s on 16 vCPUs (AMD EPYC)."]}